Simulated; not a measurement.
{"property": "XPS core-level shifts at a defect", "host": "α-quartz SiO₂", "formula": "SiO2", "space_group": "P3_221", "defect": "C on a site of O next to an interstitial Li", "symbol": "C_O–Li_i(-1)", "charge": -1, "series": ["Core-level shifts of Li in α-quartz SiO₂", "Core-level shifts of C in α-quartz SiO₂", "Core-level shifts of the host's atoms around a guest on a site of O next to an interstitial Li in α-quartz SiO₂"], "method": "Every value is calculated by DFT, and not measured, in the plane-wave PAW program VASP 6.6.1. The cell has 144 sites, on a lattice from r²SCAN in our DFT code, with one mean-value k-point, a cutoff of 410 eV and the PAW files C, Li_GW, O and Si_GW. The start is the lowest state of this charge in an earlier search of many sites, shapes and spins, in r²SCAN and HSE06. Its relaxation is in the meta-GGA r²SCAN, as a closed shell. That state's bonds, charges and core levels are used to choose at most three atoms, within 5.5 Å of the defect. On that structure, r²SCAN, the screened hybrid HSE06 and the GGA PBEsol give each one's binding energy as the difference of two total energies (ΔSCF), without and with a whole core hole. Its electron leaves the cell, the valence electrons relax, and the atoms and the other core electrons are held. The hole has no spin, and there is no spin–orbit coupling. Such an energy holds a constant of the PAW file, so only its shift is given, from a reference in the same supercell. Our own code aligns each cell with the perfect one by its far atoms' core levels, and takes out the potential of a charged defect's images, as Kumagai and Oba's point charges (Phys. Rev. B 89, 195205) in the crystal's calculated static permittivity. Bader charges are from critic2, with the smooth valence density summed in the whole density's basins, so they can differ from all-electron ones. The warm-ups start from neutral atoms' density, which in a charged cell draws a harmless warning from VASP's mixer (BRMIX).", "definitions": "A positive shift is to a higher binding energy. It's that between two peaks of one sample, with one Fermi level, in the limit of few defects. A defect that moves the Fermi level also moves all the peaks together, which isn't counted. A charged defect's own potential is counted, with no screening by free carriers or by a nearby defect of the other sign. The initial-state part is from the Kohn–Sham core level in the ground state, and the screening part is the rest, which is negative where the electrons screen the hole better than at the reference. The final state is the one that an SCF with a closed shell reached, and there are no satellites, widths or intensities. Few atoms lie beside a dilute defect, so a shift doesn't show that its peak could be seen. A small v is a vacancy.", "lab_check": "This method missed its lab check, whose mark was a mean miss of 25%. On 36 shifts of a host's atom with one or two known bonds changed, r²SCAN's mean miss was 0.63 eV, or 56% of the measured shifts' mean size (59% in HSE06 and 52% in PBEsol). Of the 34 that were measured at 0.3 eV or more, it gave 33 the right sign and 1 almost no shift, but it gave the smaller shift of Si–H in silicon the wrong sign. All are lines of O, C, Si, Ge or As, so no metal's line was checked, and none was measured at a lone defect in a bulk crystal. They are of the same bond at a surface, at an interface or in a film, where its strain, screening and charge differ. Our shift was too large in 13 of the 14 where our defect was charged (mostly O–H), and too small in 15 of the 22 where it was neutral. On 6 shifts between two forms of a guest, mostly in heavily doped or implanted samples, r²SCAN's mean miss was 2.55 eV (89%), with every sign right. Most of that miss is from two shifts in SiO₂ between forms of opposite charge, which it made about 2.5 times too large.", "known_error": "In our tests in r²SCAN, a cell about twice as large moved 35 shifts at 16 charged defects by a mean 0.02 eV (1.5% of their mean size) and at most 0.08, and 12 shifts at 6 neutral ones by a mean 0.04 eV (6%) and at most 0.15, at a deep defect in silicon. A cutoff of 600 eV with harder PAW files for the light elements moved 20 shifts by a mean 0.01 eV (0.7%). Like atoms' core levels in the perfect cells differ by up to 0.04 eV, and mostly by under 0.01, so a shift of under 0.1 eV means little. Searching 61 defects again, with three times the random moves, found a lower state at 7 of their 183 stable charges (4%).", "lines": [{"line": "Li 1s", "atom": "Li2", "which": "the defect's own Li", "neighbours_in_r²SCAN": "4 O at 1.76 to 2.19 Å", "Bader_charge_in_r²SCAN_e": 0.86, "against": "the line of Li_i(+1) in the same crystal", "shift_eV": {"r²SCAN": -2.94, "HSE06": -2.96, "PBEsol": -2.86}, "agreement_between_methods": "The three methods agree on the sign. They span 0.10 eV, or 3% of their mean size.", "parts_in_r²SCAN_eV": {"initial_state": -2.96, "screening": 0.02}, "alignment_and_images_included_in_r²SCAN_eV": -1.41, "reference_sites_in_r²SCAN": [{"neighbours": "4 O at 1.95 to 1.98 Å and 2 Si at 2.55 to 2.60 Å", "Bader_charge_e": 0.87}]}, {"line": "C 1s", "atom": "C3", "which": "the defect's own C", "neighbours_in_r²SCAN": "3 Si at 1.75 to 1.77 Å", "Bader_charge_in_r²SCAN_e": -2.73, "against": "the line of C_Si(0) in the same crystal", "shift_eV": {"r²SCAN": -11.53, "HSE06": -11.66, "PBEsol": -10.95}, "agreement_between_methods": "The three methods agree on the sign. They span 0.71 eV, or 6% of their mean size.", "parts_in_r²SCAN_eV": {"initial_state": -10.4, "screening": -1.13}, "alignment_and_images_included_in_r²SCAN_eV": -0.62, "reference_sites_in_r²SCAN": [{"neighbours": "4 O at 1.39 to 1.40 Å", "Bader_charge_e": 2.32}]}, {"line": "O 1s", "atom": "O9", "which": "the O whose bonds the defect changes most, or one of several such, which is on or near a site of its own, 1.8 Å from the nearest part of the defect", "neighbours_in_r²SCAN": "1 Si at 1.55 Å and 1 Li at 1.76 Å", "Bader_charge_in_r²SCAN_e": -1.57, "against": "the line of O in the perfect crystal", "shift_eV": {"r²SCAN": -3.94, "HSE06": -3.97, "PBEsol": -3.82}, "agreement_between_methods": "The three methods agree on the sign. They span 0.15 eV, or 4% of their mean size.", "parts_in_r²SCAN_eV": {"initial_state": -3.59, "screening": -0.35}, "alignment_and_images_included_in_r²SCAN_eV": -0.66, "reference_sites_in_r²SCAN": [{"neighbours": "2 Si at 1.61 to 1.62 Å", "Bader_charge_e": -1.62}]}], "structure_in_r²SCAN": {"shape": "One Si lies between the sites, with 3 O at 1.63 to 1.69 Å and 1 C at 1.77 Å. One Li lies between the sites, with 4 O at 1.76 to 2.19 Å. One C lies 0.43 Å from a 2-fold site of O, with 3 Si at 1.75 to 1.77 Å. A 4-fold site of Si is empty, 1.42 Å from the Si, 2.12 Å from the Li and 3.19 Å from the C.", "largest_force_eV_per_Å": 0.03, "triplet_above_the_closed_shell_at_this_structure_and_k_point_eV": 4.52, "nearest_and_most_shifted_atoms": {"columns": "atom, x, y and z (Å from the defect's middle), Bader charge (e), and initial-state shift (eV; C 1s, Li 1s, O 1s and Si 2p) from its own site in the perfect crystal, or for one of the defect's own atoms from its reference", "rows": ["Si1 -0.720 -0.078 0.166 +3.10 -1.65", "Li2 2.229 0.512 -0.747 +0.86 -2.96", "C3 -1.616 -1.018 1.366 -2.73 -10.40", "O4 -1.020 -0.552 -1.364 -1.62 -1.33", "O5 -0.946 1.546 0.090 -1.62 -1.19", "O6 0.933 -0.241 0.490 -1.64 -0.69", "Si7 -0.833 -1.692 2.782 +3.10 -1.73", "Si8 -3.286 -1.385 0.967 +3.11 -1.71", "O9 1.270 1.097 -2.103 -1.57 -3.59", "O10 4.016 -0.515 -1.411 -1.63 +0.03", "O11 3.989 1.668 -0.135 -1.63 +0.05", "O12 -4.026 -0.077 0.304 -1.63 -1.10", "Si13 5.026 0.610 -0.812 +3.23 -0.06", "O14 0.753 -2.071 2.450 -1.62 -1.02", "Si15 1.582 2.525 -2.624 +3.20 -2.09", "O16 -3.447 -2.588 -0.163 -1.62 -1.19", "O17 3.104 2.613 -3.241 -1.63 -1.24"]}, "references": {"C_Si(0)": "One C lies on a 4-fold site of Si, with 4 O at 1.39 to 1.40 Å.", "Li_i(+1)": "One Li lies between the sites, with 4 O at 1.95 to 1.98 Å and 2 Si at 2.55 to 2.60 Å."}, "primitive_cell_Å": ["4.9192 0.0000 0.0000", "-2.4596 4.2602 0.0000", "0.0000 0.0000 5.4160"], "supercell_matrix": [[-2, 1, 0], [-2, -3, 0], [2, 1, 2]], "nearest_image_Å": 13}, "run_times": ["r²SCAN relaxation in VASP, with core levels and a triplet's single point, 3 runs (144 to 145 atoms): 675 to 942 s each on 16 vCPUs (AMD EPYC, Intel Xeon).", "r²SCAN relaxation of the perfect cell in VASP, with core levels and Bader charges (144 atoms): 271 s on 16 vCPUs (Intel Xeon).", "r²SCAN single point in VASP, and its Bader charges in critic2, 4 runs (144 to 145 atoms): 189 to 225 s each on 16 vCPUs (AMD EPYC, Intel Xeon).", "r²SCAN single points without a core hole and with each, in VASP, from a semilocal warm-up, 4 runs (144 to 145 atoms): 248 to 861 s each on 16 vCPUs (AMD EPYC).", "HSE06 single point without a core hole, in VASP, from a semilocal warm-up, 4 runs (144 to 145 atoms): 511 to 666 s each on 16 vCPUs (AMD EPYC).", "HSE06 single point with a core hole, in VASP, from a semilocal warm-up, 6 runs (144 to 145 atoms): 548 to 1,044 s each on 16 vCPUs (AMD EPYC, Intel Xeon).", "PBEsol single points without a core hole and with each, in VASP, from a semilocal warm-up, 4 runs (144 to 145 atoms): 157 to 251 s each on 16 vCPUs (AMD EPYC).", "PBEsol single point without a core hole, in VASP, from a semilocal warm-up (144 atoms): 74 s on 16 vCPUs (Intel Xeon)."]}